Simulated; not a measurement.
{"formula": "NbPd14Sb", "space_group": "P4/mmm", "property": "plasma frequency and Fermi velocity", "method": {"name": "r²SCAN", "program": "The DFT code and BoltzTraP2 26.3.1", "known_error": "In our tests on 28 metals, its plasma frequencies missed the measured ones by 13% in the median and were mostly too high, most of all in the magnets Fe and FeSn, at 1.7 and 2.6 times the measured."}, "notes": ["BoltzTraP2 interpolated the bands from 1404 irreducible k-points. The sums over the Fermi surface are at 300 K, without spin–orbit coupling. The plasma frequency is Drude's, unscreened. All electrons are taken to have one mean free path λ, which isn't calculated. Correlations that make electrons heavier are left out."], "values": {"plasma_frequency_eV": 3.28, "rms_fermi_velocity_1e5_m_per_s": 2.75, "resistivity_times_mean_free_path_1e-16_ohm_m2": 14.8, "lowest_plasma_frequency_eV": 3.02, "highest_plasma_frequency_eV": 3.41, "resistivity_times_mean_free_path_along_best_axis_1e-16_ohm_m2": 14.5, "resistivity_times_mean_free_path_along_worst_axis_1e-16_ohm_m2": 15.2}, "structure": {"cell": {"a": 5.62, "c": 7.759}, "sites": [["Nb", "1a", 0, 0, 0], ["Pd", "1b", 0, 0, 0.5], ["Pd", "1d", 0.5, 0.5, 0.5], ["Pd", "2e", 0, 0.5, 0.5], ["Pd", "2f", 0, 0.5, 0], ["Pd", "8r", 0.247, 0.247, 0.2462], ["Sb", "1c", 0.5, 0.5, 0]], "relaxed_in": "r²SCAN", "starting_structure": "a calculated one from the Alexandria database"}, "ground_state": {"method": "r²SCAN", "program": "dft", "energy_above_hull_meV_per_atom": 51, "magnetic_order": "none"}, "notes_on_the_results": {"notes": ["The plasma frequency is 3.41 eV in the ab plane and 3.02 along c, with a root mean square of 3.28. On their own k-mesh, these sums have 0.83 states per eV and atom at the Fermi level.", "The resistivity times λ is 14.5 × 10⁻¹⁶ Ω m² in the ab plane and 15.2 along c, with a harmonic mean of 14.8."]}, "run_times": {"this_property": ["r²SCAN single point with band energies, 11 runs (16 atoms, 245 k-points): from 20 s (bands at 224 k-points) to 76 s (bands at 540 k-points) on 16 vCPUs, summing to 7.1 min.", "BoltzTraP2, band interpolation and Boltzmann transport, 5 runs (16 atoms): from 3 s (13 bands, 40 irreducible k-points) to 15 s (13 bands, 1,404 irreducible k-points) on 4 vCPUs (AMD EPYC), summing to 33 s.", "Together these used 1.9 vCPU-hours."]}}